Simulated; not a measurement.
{"material": "amorphous Fe₈₀.₂B₁₁.₂Si₈.₆", "nominal_atomic_percent": {"B": 11.2, "Fe": 80.2, "Si": 8.6}, "how_its_cells_were_made": "The learned potential PET-OMat-S 1.0 cooled 4 melts of about 102 atoms (starting temperature 2500 to 3000 K) at 68 to 82 K/ps, with its pressure corrected to DFT's, to 45% of their starting temperature, and then to 300 K in a few ps. VASP, in r²SCAN at one k-point, with collinear spin from a ferromagnetic start, then relaxed each glass's atoms and volume at 0 K. So fast a quench leaves more disorder than a real glass has, and the composition may really crystallise or unmix.", "cell": "Number 2 of 4. One cell's values scatter about the glass's.", "atoms_in_the_cell": {"B": 10, "Fe": 79, "Si": 9}, "structure": {"method": "A learned potential's quench, relaxed in r²SCAN by VASP.", "cubic_cell_side_angstrom": 10.345, "positions_angstrom": {"B": [[8.48, 2.83, 3.44], [10.05, 6.92, 7.8], [4.99, 0.04, 5.76], [1.72, 3.76, 8.02], [6.91, 7.16, 6.56], [0.44, 0.41, 3.72], [7.8, 5.58, 0.63], [8.88, 3.74, 6.9], [4.11, 1.51, 5.21], [1.67, 8.14, 2.72]], "Fe": [[0.16, 2.57, 3.66], [10.29, 4.87, 8.1], [4.18, 7.11, 8.01], [7.14, 6.09, 2.76], [8.42, 5.81, 6.89], [6.55, 3.98, 1.16], [0.44, 1.08, 1.64], [4.72, 9.58, 7.78], [8.78, 4.64, 4.79], [3.77, 9.34, 4.27], [6.18, 9.9, 3.95], [5.31, 8.23, 5.86], [6.71, 1.64, 2.46], [1.84, 6.4, 7.87], [2.11, 10.1, 2.46], [6.29, 1.68, 5.06], [2.68, 6.74, 3.88], [3.23, 2.27, 9.05], [0.41, 3.61, 5.83], [6.48, 5.74, 5.11], [8.68, 0.71, 3.42], [7.19, 1.81, 10.34], [7.75, 7.78, 4.88], [4.66, 3.71, 5.65], [7.46, 9.86, 9.16], [2.95, 5.12, 2.01], [8.67, 2.03, 5.55], [4.94, 1.69, 7.15], [8.62, 10.11, 1.07], [6.73, 3.75, 3.8], [5.29, 7.57, 3.53], [6.46, 7.89, 8.34], [1.87, 4.66, 9.99], [3.16, 6.59, 10.19], [5.66, 3.26, 8.91], [10.18, 2.41, 7.79], [9.02, 4.72, 2.37], [0.56, 6.9, 9.73], [5.91, 5.77, 9.74], [2.62, 3.82, 4.04], [8.63, 8.26, 7.19], [6.92, 3.65, 6.45], [4.9, 2.08, 0.83], [7.64, 8.56, 2.69], [4.6, 2.75, 3.28], [0.64, 0.91, 5.83], [9.39, 9.48, 5.11], [0.89, 2.58, 10.0], [2.56, 2.48, 6.52], [5.93, 5.52, 7.43], [5.04, 6.37, 1.45], [0.95, 6.44, 1.75], [2.48, 8.7, 8.89], [1.09, 8.89, 0.65], [1.41, 9.09, 4.63], [4.83, 8.53, 10.02], [3.73, 4.6, 8.11], [0.18, 6.74, 5.72], [4.2, 6.11, 5.71], [2.2, 5.02, 6.06], [2.67, 2.4, 1.55], [3.2, 0.18, 0.25], [1.33, 0.5, 8.48], [9.14, 7.27, 1.11], [2.85, 0.01, 6.46], [7.99, 4.0, 8.94], [0.73, 8.79, 7.09], [8.96, 2.55, 1.36], [9.4, 1.12, 9.63], [8.39, 6.63, 9.2], [7.03, 10.0, 6.46], [9.75, 4.83, 0.12], [3.5, 8.25, 1.76], [7.44, 1.74, 7.83], [2.33, 1.41, 4.12], [9.31, 0.19, 7.41], [10.14, 9.02, 2.7], [6.07, 9.98, 1.19], [0.74, 5.2, 3.89]], "Si": [[4.3, 0.51, 2.5], [0.84, 3.9, 1.8], [9.76, 9.0, 9.27], [5.32, 0.75, 9.37], [6.92, 7.77, 0.5], [9.38, 6.8, 3.5], [2.73, 7.85, 6.15], [4.18, 4.24, 0.2], [4.74, 5.16, 3.56]]}}, "density": {"method": "The volume that VASP's r²SCAN gave after the learned potential's quench.", "known_error": "Against 31 measured amorphous metals it was 3% high on average, and its root-mean-square error in a change was 9%.", "g_per_cm3": 7.16}}